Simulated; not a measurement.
{"formula": "La2GeS", "space_group": "I4_1/amd", "property": "orbital make-up of the electronic states", "method": {"name": "r²SCAN+rVV10, with Löwdin's projections of the states", "program": "our DFT code", "known_error": "In our tests on 61 crystals, our DFT code and VASP agreed within 0.05 eV on a centre and 1 point on a share nine times in ten, but another choice of orbitals often changes a share by 10 to 60% of itself, and typically moves a centre by 0.1 eV, or by 0.3 for an early metal's d and 0.7 for a metal's p."}, "notes": ["Our DFT code projects the states on free atoms' orbitals, made orthogonal by Löwdin's method, and our own script averages over energy, so counts and shares are approximate.", "A shell's centre is the mean energy of the middle 80% of its filled states, over all its element's atoms, and its marks are the means around their 10% and 90% points. Its count includes its share of the bonds, so a formally empty shell has one too.", "Energies are from the Fermi level, and states are counted down to −12 eV, or −17 for La 5d, Ge 4s, Ge 4p and S 3p. A shell may have gaps between its marks, so its centre is a mean and needn't be a level. Weight in a distant band can pull a mark far out, and the centre too.", "Densities of states are of both spins, and are converged to about 5%, except beside narrow peaks and in dips. Those at the Fermi level are averaged over about 0.1 eV, so beside a steep edge they take in its tail.", "The rest of the states lies in shells that aren't named, such as most elements' outer s, or in no orbital, as between the atoms. Most metals' empty p shells aren't projected on, so their neighbours' counts and shares take in part of that weight.", "The d shell of La is wide enough to take in part of the neighbours' states, so its weight in the filled states and at the Fermi level can be too high.", "The f shell of La is empty in the free atom, so its count is mixed in from other states, and its weight in the filled states and at the Fermi level depends much on the projection."], "structure": {"origin_choice": 2, "cell": {"a": 6.062, "c": 12.199}, "sites": [["La", "8e", 0, 0.25, 0.1268], ["Ge", "4a", 0, 0.75, 0.125], ["S", "4b", 0, 0.25, 0.375]], "relaxed_in": "r²SCAN+rVV10", "starting_structure": "a calculated one from the Alexandria database"}, "values": {"filled_shells": {"La 5d": {"electrons_per_atom": 2.0, "centre_eV": null, "lower_mark_eV": null, "upper_mark_eV": -0.5}, "La 4f": {"electrons_per_atom": 0.1, "centre_eV": -1.6, "lower_mark_eV": -4.4, "upper_mark_eV": -0.3}, "Ge 4s": {"electrons_per_atom": 1.4, "centre_eV": -7.28, "lower_mark_eV": -7.7, "upper_mark_eV": -6.5}, "Ge 4p": {"electrons_per_atom": 3.0, "centre_eV": -1.06, "lower_mark_eV": -3.0, "upper_mark_eV": -0.4}, "S 3p": {"electrons_per_atom": 4.6, "centre_eV": -3.73, "lower_mark_eV": -4.3, "upper_mark_eV": -3.1}}, "states_at_the_fermi_level_per_eV_per_atom": 0.21, "mean_states_per_eV_per_atom_in_ranges_from_the_fermi_level": {"−1.5 to 0 eV": 0.79, "−0.3 to 0 eV": 0.34, "0 to 0.3 eV": 0.18, "0 to 1.5 eV": 0.39}, "shares_at_the_fermi_level_percent": {"Ge 4p": 43, "La 5d": 40, "La 4f": 10, "S 3p": 3, "the rest": 4}, "states_at_the_fermi_level_per_eV_per_atom_of_its_element": {"La 5d": 0.17, "La 4f": 0.042, "Ge 4s": 0.001, "Ge 4p": 0.36, "S 3p": 0.024}}, "ground_state": {"method": "r²SCAN+rVV10", "program": "our DFT code", "energy_above_hull_meV_per_atom": 0, "magnetic_order": "none"}, "notes_on_the_results": {"notes": ["Part of La 5d lies far down, among the s bands, which pull its lower mark down to −7.9 eV, and can pull its centre too, which comes out at −2.30 eV, so neither is given as a value.", "Within 1.5 eV of the Fermi level the density of states, per eV and atom and averaged over about 0.1 eV, is highest (1.20) at −0.95 eV. It stays above half of that from −1.83 to −0.28 eV, which reaches beyond those 1.5 eV. Within 1.5 eV of the Fermi level it is lowest (0.17) at +0.05 eV."]}, "run_times": {"this_property": ["Our DFT code, r²SCAN+rVV10 single point with density of states (8 atoms, 7×7×7 k-mesh, 12×12×12 k-mesh for the density of states): 22 s on 16 vCPUs (AMD EPYC)."]}}